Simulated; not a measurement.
{"material": "amorphous Hf₂Si₂O₅N₂", "defect": "Zn in place of Si", "method": "These results are calculated by density functional theory, in the hybrid HSE06 unless a key names another functional. The film is modelled by 6 periodic cells, with no surface, which were chosen from 12 for a low energy, a wide gap and few dangling bonds. First the learned potential PET-MAD-S 1.6 quenched them from the melt at about 70 K/ps, with springs to keep hot anions from pairing. r²SCAN then aged each by keeping whichever of over 100 local disturbances lowered it, and r²SCAN+rVV10 relaxed it to zero stress. Plain r²SCAN then relaxed its atoms once more. Each site is a random Si atom of a cell. The film only relaxes about the defect, and isn't melted or annealed with it, so an impurity that was there during growth may be bonded otherwise. Our plane-wave PAW DFT code relaxed each charge at fixed volume and spin, first in r²SCAN (500 eV) from distorted starts and from the neighbouring charges' structures, and then in HSE06 (450 eV) from the best of those, at Γ. Spin–orbit coupling and zero-point motion are left out. Charged cells have Kumagai and Oba's correction, and vertical levels that of Gake et al., both in our own code, with the film's dielectric constants from perturbation theory in r²SCAN, at Γ in one to three of its cells.", "known_error": "In our tests, mostly on vacancies, H and main-group guests in oxides and nitrides, a site's thermodynamic level in HSE06 moved by 0.05 eV in VASP at the same structures (root mean square), by 0.2 in a cell four times as large, and by 0.2 with 60% more starts, which moved a mean of six sites by 0.1. Most hardly moved, and a few by 1 eV or more. Those starts moved HSE06's vertical levels by 0.4 eV, and formation energies in both HSE06 and r²SCAN by 0.2, apart from two sites in Si₃N₄. Where we compared them, HSE06's gaps of such cells lay from about 1.5 eV under measured ones (SiO₂ and AlN) to about 1 over (Nb₂O₅), so whether a level near an edge is in a real film's gap isn't settled.", "check_against_measurements": "We found no measured level of an identified defect in an amorphous nitride. In HSE06, eleven vertical levels in amorphous oxides were 0.9 eV from measured absorption, photoemission and detrapping energies (root mean square), which misses our bar of 0.6, though an absorption also has the attraction that these leave out. The error in a change was 1.2 eV, against 2.1 for predicting none. HSE06's thermodynamic levels in two silicate glasses failed against redox potentials in melts: under 80% of pairs were in order, and changes were worse than predicting none. A melt compensates each charge and these cells don't, and the errors follow the defect's charge, by about 1 eV for each unit.", "definitions": "A level is the Fermi level at which two relaxed charges are equal in energy, whatever barrier lies between them. A vertical level keeps the atoms of its first charge, and has no attraction between electron and hole. Each method's edges are its own highest filled and lowest empty levels of the same cell with nothing added. They can be tail states, and they and the film's own traps can lie on the miscoordinated atoms that a fast quench leaves. U is the level at which a charge gains an electron less that at which it loses one. It is given only at sites where every carrier is on or beside the defect, and the spin on the Zn changes in both steps with no bond between anions made or broken, so its mean needn't be the difference of the mean levels. A carrier counts as spread if under about half of it lies in a sphere of 15 atoms' volume. So small a cell can't hold a shallow, hydrogen-like state. A state with no unpaired electron is spin-restricted. Each method has its own state of each charge, which is the lowest that it found, except that one with a spread carrier has to be 0.7 eV lower to count, and one with a carrier trapped elsewhere 0.5 eV. Charges that weren't tried can be lower, as the film itself can trap further carriers. A bond is any contact within 0.45 Å of the covalent radii's sum that no third atom bridges at over 80°. Formation energies have the Fermi level at the method's own valence edge, and exchange atoms with hcp Zn and Si. They leave out what the glass itself gained, where undoing the defect shows a gain. If the Zn held all the change, its formal valence would be the charge plus 4.", "charges_tried": ["0", "−1", "−2"], "sites": 6, "levels": [{"charges": "0/−1", "above_valence_edge_in_hse06_ev": {"mean": 1.36, "standard_deviation": 0.32, "sites": 6}, "below_conduction_edge_in_hse06_ev": {"mean": 3.02, "standard_deviation": 0.36, "sites": 6}, "above_valence_edge_by_site_in_hse06_ev": [1.3, 0.84, 1.52, 1.36, 1.34, 1.81], "above_valence_edge_where_all_carriers_are_on_or_beside_the_defect_in_hse06_ev": {"mean": 1.51, "standard_deviation": 0.22, "sites": 4}, "above_valence_edge_in_r2scan_ev": {"mean": 0.58, "standard_deviation": 0.25, "sites": 6}, "notes_on_hse06": ["At 4 of the 6 sites the spin changes on the atoms beside the Zn, and hardly on the Zn itself.", "At 1 of the 6 sites a carrier lies mainly on the film's atoms beyond the defect's first neighbours at charge 0 and −1, in a trap that the film has anyway or that the defect made.", "At 1 of the 6 sites a carrier lies mainly on the film's atoms beyond the defect's first neighbours at charge 0, in a trap that the film has anyway or that the defect made."]}, {"charges": "−1/−2", "above_valence_edge_in_hse06_ev": {"mean": 1.41, "standard_deviation": 0.42, "sites": 6}, "below_conduction_edge_in_hse06_ev": {"mean": 2.98, "standard_deviation": 0.48, "sites": 6}, "above_valence_edge_by_site_in_hse06_ev": [1.02, 0.78, 1.88, 1.54, 1.49, 1.73], "above_valence_edge_where_all_carriers_are_on_or_beside_the_defect_in_hse06_ev": {"mean": 1.48, "standard_deviation": 0.42, "sites": 5}, "above_valence_edge_in_r2scan_ev": {"mean": 0.85, "standard_deviation": 0.41, "sites": 6}, "notes_on_hse06": ["At 5 of the 6 sites the spin changes on the atoms beside the Zn, and hardly on the Zn itself.", "At 1 of the 6 sites a carrier lies mainly on the film's atoms beyond the defect's first neighbours at charge −1, in a trap that the film has anyway or that the defect made."]}, {"charges": "0/−2", "above_valence_edge_in_hse06_ev": {"mean": 1.38, "standard_deviation": 0.36, "sites": 6}, "below_conduction_edge_in_hse06_ev": {"mean": 3.0, "standard_deviation": 0.41, "sites": 6}, "above_valence_edge_by_site_in_hse06_ev": [1.16, 0.81, 1.7, 1.45, 1.42, 1.77], "above_valence_edge_where_all_carriers_are_on_or_beside_the_defect_in_hse06_ev": {"mean": 1.58, "standard_deviation": 0.18, "sites": 4}, "above_valence_edge_in_r2scan_ev": {"mean": 0.71, "standard_deviation": 0.32, "sites": 6}, "notes_on_hse06": ["At 2 of the 6 sites a carrier lies mainly on the film's atoms beyond the defect's first neighbours at charge 0, in a trap that the film has anyway or that the defect made."]}], "vertical_levels": [{"from_charge": "−1", "to_charge": "−2", "above_valence_edge_in_hse06_ev": {"mean": 2.76, "standard_deviation": 0.5, "sites": 5}, "below_conduction_edge_in_hse06_ev": {"mean": 1.58, "standard_deviation": 0.53, "sites": 5}, "above_valence_edge_by_site_in_hse06_ev": [null, 2.04, 3.3, 3.09, 2.47, 2.89], "notes_on_hse06": ["At 1 of the 6 sites there is no value, as a carrier lay away from the defect, the orbital nearest the gap wasn't the defect's, the changed state wasn't found on it, or a calculation failed. The mean leaves such sites out."]}, {"from_charge": "−2", "to_charge": "−1", "above_valence_edge_in_hse06_ev": {"mean": 0.67, "standard_deviation": 0.08, "sites": 3}, "below_conduction_edge_in_hse06_ev": {"mean": 3.73, "standard_deviation": 0.22, "sites": 3}, "above_valence_edge_by_site_in_hse06_ev": [null, null, 0.59, null, 0.66, 0.74], "notes_on_hse06": ["At 3 of the 6 sites there is no value, as a carrier lay away from the defect, the orbital nearest the gap wasn't the defect's, the changed state wasn't found on it, or a calculation failed. The mean leaves such sites out."]}], "states_in_hse06": [{"charge": "0", "sites_by_where_its_carriers_lie": {"on or beside the defect": 4, "some trapped elsewhere in the film": 2}, "sites_where_it_is_the_lowest_of_the_charges_tried_somewhere_in_the_gap": 6, "sites_by_unpaired_electrons": {"0": 6}, "sites_with_a_new_bond_between_anions": {"N–N": 4, "N–O": 2}, "the_guests_spin_and_bonds_are_of": "the 4 of these sites with no carrier elsewhere", "bonds_of_the_added_Zn": {"O": {"mean_number": 2.8, "mean_length_angstrom": 1.94}, "N": {"mean_number": 1.0, "mean_length_angstrom": 1.95}}, "formation_energy_in_r2scan_ev": {"mean": 6.23, "standard_deviation": 0.85, "sites": 6}}, {"charge": "−1", "sites_by_where_its_carriers_lie": {"on or beside the defect": 5, "some trapped elsewhere in the film": 1}, "sites_where_it_is_the_lowest_of_the_charges_tried_somewhere_in_the_gap": 3, "sites_by_unpaired_electrons": {"1": 6}, "sites_by_element_with_most_spin": {"N": 6}, "the_guests_spin_and_bonds_are_of": "the 5 of these sites with no carrier elsewhere", "spin_on_the_added_Zn_where_the_state_has_unpaired_electrons": {"mean": 0.02, "standard_deviation": 0.01, "sites": 5}, "bonds_of_the_added_Zn": {"O": {"mean_number": 2.6, "mean_length_angstrom": 1.91}, "N": {"mean_number": 1.2, "mean_length_angstrom": 1.96}}, "formation_energy_in_r2scan_ev": {"mean": 6.81, "standard_deviation": 1.02, "sites": 6}}, {"charge": "−2", "sites_where_it_is_the_lowest_of_the_charges_tried_somewhere_in_the_gap": 6, "sites_by_unpaired_electrons": {"0": 6}, "bonds_of_the_added_Zn": {"O": {"mean_number": 3.0, "mean_length_angstrom": 1.97}, "N": {"mean_number": 1.0, "mean_length_angstrom": 1.93}}, "formation_energy_in_r2scan_ev": {"mean": 7.65, "standard_deviation": 1.4, "sites": 6}}], "film": {"cells": 6, "atoms_in_a_cell": {"Hf": 20, "N": 20, "O": 50, "Si": 20}, "atoms_of_all_its_cells_by_number_of_bonds_in_r2scan": {"Hf": {"4": 2, "5": 24, "6": 61, "7": 29, "8": 3, "9": 1}, "N": {"3": 69, "4": 50, "5": 1}, "O": {"2": 114, "3": 172, "4": 14}, "Si": {"4": 116, "5": 4}}, "density_in_r2scan_rvv10_g_per_cm3": 6.23, "static_dielectric_constant_in_r2scan": 11.96, "electronic_dielectric_constant_in_r2scan": 3.82, "gap_in_hse06_ev": 4.39, "gap_in_r2scan_ev": 3.43, "cells_found_to_trap_one_hole_stably_with_nothing_added_in_hse06": "6 of 6", "level_of_that_hole_above_valence_edge_in_hse06_ev": {"mean": 0.72, "standard_deviation": 0.17, "sites": 6}, "cells_found_to_trap_one_electron_stably_with_nothing_added_in_hse06": "6 of 6", "level_of_that_electron_above_valence_edge_in_hse06_ev": {"mean": 3.81, "standard_deviation": 0.25, "sites": 6}}, "run_times": ["a batch of r²SCAN relaxations in our DFT code, 78 runs (110 atoms): 11 to 946 s each on 16 vCPUs (AMD EPYC).", "a batch of HSE06 relaxations in our DFT code, 44 runs (110 atoms): 49 to 1,443 s each on 16 vCPUs (AMD EPYC).", "a batch of HSE06 single points in our DFT code, 5 runs (110 atoms): 42 to 269 s each on 16 vCPUs (AMD EPYC)."]}